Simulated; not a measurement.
{"formula": "YNi2Ga2", "space_group": "I4/mmm", "property": "magnetic ground state among collinear orders", "method": {"name": "r²SCAN", "program": "dft", "known_error": "On metals of V to Ni other than oxides and halides in our tests, it told rightly whether a magnet has a net moment or is an antiferromagnet in 82 of 96, made strong magnets' net moments 14% too large on average, and gave moments to 13 of 22 that have no magnetic order. Its competing phases and elements may have used any of our builds. Put on one zero, their energies agreed within 0.13 meV per atom in nine of ten, but about one magnetic run in fifty ended in another state."}, "notes": ["The moments are spins alone, and a site's is that within a sphere whose radius is about 0.4 of its atom's shortest bond.", "Plain r²SCAN's moments in the antiferromagnetic metals that we tested were about right where the measured ones are large, but 1 to 2 μB too high where those are about 2 μB or less. Plain r²SCAN also gives moments, small or large, to many metals that have no magnetic order."], "caution": "Some of these results are doubtful; see the notes after them.", "values": {"magnetic_order": "antiferromagnetic", "kind_of_order_is_decided_in_this_method": false, "net_moment_μB_per_formula_unit": 0.0, "site_moments_μB": {"Ni": [0.35, -0.35]}, "list_of_orders": [{"order": "parallel spins", "energy_meV_per_magnetic_atom": 0}, {"order": "the ground state's order (spins opposed in all of the Ni–Ni pairs at 4.99 Å)", "energy_meV_per_magnetic_atom": 1.3}, {"order": "no moments", "energy_meV_per_magnetic_atom": 10.6}]}, "structure": {"cell": {"a": 4.013, "c": 10.016}, "sites": [["Y", "2a", 0, 0, 0], ["Ni", "4d", 0, 0.5, 0.25], ["Ga", "4e", 0, 0, 0.3728]], "relaxed_in": "r²SCAN", "starting_structure": "a calculated one from the Open Quantum Materials Database"}, "ground_state": {"method": "r²SCAN", "program": "dft", "energy_above_hull_meV_per_atom": 39}, "notes_on_the_results": {"notes": ["By their coarse meshes of k-points, the list's energies can be several meV off.", "Another structure of this formula, one from OQMD in space group P4/nmm, lies 16 meV per atom below the crystal.", "The magnetic order is undecided, since the lowest states are too close to rank with confidence. One of them has a net moment of 0.7 μB per formula unit, and the values are for another. Spins are parallel out to 4.01 Å, and opposed in all of the Ni–Ni pairs at 5.01 Å and in none at 5.67 Å. The spins form alternating (001) layers, 5.0 Å apart. DFT often gives a metal weak moments that the real one lacks, so this one's may not be real.", "This is the lowest state found from ten collinear starts. The list's distances and energies, per Ni, are from rougher runs with fewer k-points, on the structure relaxed from parallel spins. With the two compared states relaxed and with the full k-points, this state lies 2.8 meV per Ni below parallel spins."]}}